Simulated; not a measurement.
{"formula": "Rb2K2CdAs2", "space_group": "R-3m", "property": "relaxed structure and formation energy", "method": {"name": "r²SCAN+rVV10", "program": "dft"}, "notes": ["A learned potential took the relaxation's first steps, and DFT finished it. No distortion of lower symmetry was looked for, except any that an order of spins or orbitals brings, so the crystal may be unstable against one.", "The hull is built from a list of measured and predicted phases of these elements, in the same method. Most of those were relaxed by a learned potential and then loosely by DFT, which in a few left the potential's cell as it was.", "The formation energy is relative to bcc Rb, bcc K, hcp Cd and grey As.", "Our list of phases has no other structure of this formula, so none was compared."], "caution": "Some of these results are doubtful; see the notes after them.", "structure": {"cell": {"a": 5.818, "c": 28.622}, "sites": [["Rb", "6c", 0, 0, 0.2073], ["K", "6c", 0, 0, 0.388], ["Cd", "3a", 0, 0, 0], ["As", "6c", 0, 0, 0.0865]], "relaxed_in": "r²SCAN+rVV10", "before_relaxation": {"source": "a calculated one from the Open Quantum Materials Database", "space_group": "R-3m", "cell": {"a": 5.899, "c": 28.901}, "sites": [["Rb", "6c", 0, 0, 0.2084], ["K", "6c", 0, 0, 0.3889], ["Cd", "3a", 0, 0, 0], ["As", "6c", 0, 0, 0.0869]]}}, "values": {"formation_energy_eV_per_atom": -0.522, "energy_above_hull_meV_per_atom": 1, "cohesive_energy_eV_per_atom": 2.09, "band_gap_eV": 0.84, "gap_is_direct": false, "least_direct_gap_eV": 0.95, "density_g_per_cm3": 3.04, "volume_Å3_per_atom": 39.95, "magnetic_order": "none", "dimensions_of_bonding": 3, "is_polar": false, "nearest_neighbours_Å": {"Cd–As": 2.47, "Rb–As": 3.46, "K–As": 3.48}, "neighbours": {"Rb": "4 As (1 at 3.46 and 3 at 3.54 Å) [RbAs₄ tetrahedron]", "K": "3 As at 3.48 Å [KAs₃, with angles of 113°]", "Cd": "2 As at 2.47 Å (180° apart)", "As": "1 Cd at 2.47 Å, 4 Rb (1 at 3.46 and 3 at 3.54 Å) and 3 K at 3.48 Å [AsCdRb₄K₃ cube]"}, "shortest_distances_of_other_pairs_Å": {"K–Cd": 3.7, "Rb–K": 3.93}, "lowest_mixture_of_other_formulas": [{"formula": "K4CdAs2", "space_group": "R-3m", "share_of_atoms": 0.5, "formation_energy_eV_per_atom": -0.532, "structure_is_from": "the Materials Project"}, {"formula": "Rb4CdAs2", "space_group": "R-3m", "share_of_atoms": 0.5, "formation_energy_eV_per_atom": -0.515, "structure_is_by_analogy": true}], "energy_above_that_mixture_meV_per_atom": 1}, "notes_on_the_results": {"notes": ["No moments survive from a start with parallel spins.", "The band gap is indirect, from the zone-boundary point k = (0.5, 0, 0.5) to Γ. The least direct gap lies at Γ. Here k is in the reciprocal axes of the conventional cell.", "At its size, the gap in r²SCAN+rVV10 is typically 20 to 40% too narrow, by our tests, and can be under half the real one."], "on_the_method": {"known_error": "On compounds with a large volume per atom in our tests, it missed measured formation enthalpies by 0.06 eV per atom and volumes by 1.7% on average. Its competing phases and elements may have used any of our builds. Put on one zero, their energies agreed within 0.13 meV per atom in nine of ten, but about one magnetic run in fifty ended in another state."}}, "run_times": {"relaxation_and_ground_state": ["The learned potential PET-MAD, first guess at the structure, which DFT may not use (7 atoms): 11 s on 4 vCPUs (AMD EPYC).", "r²SCAN+rVV10 single point, 2 runs (7 atoms): 7 s (32 k-points, spin-polarised) and 9 s (200 k-points) on 4 vCPUs (AMD EPYC).", "r²SCAN+rVV10 relaxation (7 atoms, 64 k-points, 5 steps): 11 s on 4 vCPUs (AMD EPYC).", "r²SCAN+rVV10 relaxation (7 atoms, 196 k-points, 2 steps): 8 s on 16 vCPUs (Intel Xeon).", "r²SCAN+rVV10 single point with band energies (7 atoms, 108 k-points, bands at 69 k-points): 8 s on 16 vCPUs (Intel Xeon).", "r²SCAN+rVV10 single point with band energies, 2 runs (7 atoms, 108 k-points): 7 s (bands at 11 k-points) and 8 s (bands at 19 k-points) on 4 vCPUs (AMD EPYC).", "Together these used 7.8 vCPU-minutes."]}}